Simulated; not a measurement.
{"step": "Ru(acac)2* + H* → Ru(acac)* + Hacac*", "abbreviations": {"Hacac": "acetylacetone (enol), C5H8O2", "acac": "acetylacetonate, C5H7O2"}, "face": "RuAl(100)", "about": "Part of a network of reactions for the thermal atomic layer deposition of RuAl on itself. The slab was cut from the crystal at rev-vdW-DF2's lattice (a = 2.993 Å), and is 8.8 Å thick, with its lowest 57% of atoms held and Al outermost. In rev-vdW-DF2 it had the lowest surface energy of 8 endings of 5 low-index faces that aren't polar, each in its smallest cell, at chemical potentials midway between those of the film's equilibria with its two neighbouring solids. In rev-vdW-DF2's tests of this slab with Cl, CO and an adatom, a finer k-mesh than the energies' moved an energy of adsorption by up to 0.02 eV (0.9%), a wider cell (where the site was the same) by 0.02 eV (0.9%), and more held layers by 0.02 eV (1.2%), where the percentages are of those energies' mean size.", "method": "Plane-wave PAW DFT in our DFT code. rev-vdW-DF2 made the structures and vibrations, from starts that learned potentials proposed, and r²SCAN+rVV10, optB88-vdW and RPBE are single points on those structures. optB88-vdW is close kin to rev-vdW-DF2, so their agreement shows little, and RPBE has no dispersion, so it binds large fragments too weakly. A star marks what is adsorbed. Each fragment is alone in its cell on a clean face, where a film that grows is crowded and rough. Energies are electronic, with no zero-point energy unless they say so. The slab is Al72Ru54, with its lowest 72 atoms held, in a cell of 1.61 nm² by 30 Å, with a dipole correction. Its k-mesh is 2×2 shifted for structures and 3×3 for energies, which are extrapolated from a Gaussian smearing of 0.2 eV. Each energy had a search for lower electronic states. rev-vdW-DF2's also tested for a magnet, and the other methods have spin only where it found one. Wavenumbers are with the slab held still, so by the reduced mass the stretch of a bond to one of its atoms is too low, by up to about half where that atom is much the lighter. Reactants and products are each at their lowest found, and apart, from runs that aren't among those timed here. Atoms count as bonded within 1.22 times the sum of their covalent radii plus 0.1 Å, and hollows of different stacking aren't told apart.", "search": "The learned potential PET-MAD began 32 scans, and refined the lowest, which it also tried at 24 other places. Another learned potential climbed from 32 copies of the lowest tops. A second search began from a low pose of Ru(acac)2* that DFT had relaxed. DFT tried 5 of the lowest paths, and a lower one may exist. Moves between sites and conformers are taken to be faster than the step. One calculator jumped between all these structures, which is the likely cause of any warning on its trajectory's energy.", "known_errors": ["Against 15 barriers of small molecules on Ru, Rh, Ir and NiAl, derived from measurements (three are those of functionals that match molecular beams, one of them RPBE), the mean absolute error was 0.41 eV (46% of the mean size) in rev-vdW-DF2, 0.50 (55%) in r²SCAN+rVV10, 0.35 (39%) in optB88-vdW and 0.16 (18%) in RPBE. On average rev-vdW-DF2 put the 7 from the gas 0.56 eV (77%) too low, the 5 splittings on the surface 0.29 eV (31%) too low and the 3 recombinations 0.28 eV (22%) too high. In rev-vdW-DF2, 29 differences between them of over 0.2 eV (0.87 on average) were 58% off, and 86% had the right sign. So rev-vdW-DF2 missed our pass mark (0.2 eV and 25%, with differences under 50% off and 85% right in sign). RPBE met it. Trends between faces are barely tested. No measured case had a halogen, a precursor or a large ligand, or was on Mo or a silicide.", "In all 26 whole reactions that were checked against tabulated enthalpies (of metal halides, carbonyls and RuO₄), all four methods put the way from the gaseous precursor to the film too far uphill, by a mean 1.6 to 1.9 eV a molecule (47% to 57% of the mean size). Their spread doesn't show this error, and how it's shared among the steps is unknown.", "A random 162 steps were searched again on PET-MAD alone, about three times as hard and from another seed. In rev-vdW-DF2 its top was over 0.1 eV lower (about 14% of a typical barrier) in 24, and that much higher in 11. Only 10 of the lower ones were converged saddles that lead to the products, and those were at most 0.5 eV lower.", "As a test of the program alone, VASP made r²SCAN+rVV10 single points on the same structures for 1099 steps of smaller fragments without spin. Its barriers differed from our DFT code's by a mean 0.004 eV (0.6% of their mean size), and by at most 0.03."], "outcome": "On the lowest proposed path DFT couldn't converge this step's saddle, so the barrier is only an estimate, which may be too high or too low. The top is no stationary point: DFT relaxed it with its reacting coordinates held where PET-MAD's path was highest, and with springs on any other bond within the adsorbate that was about to part. ", "reaction_energy_eV": {"rev-vdW-DF2": 0.48, "r²SCAN+rVV10": 0.61, "optB88-vdW": 0.59, "RPBE": 0.25, "range": "0.36 eV, 75% of their mean size (0.13 eV without RPBE)", "signs": "agree"}, "in_rev-vdW-DF2": {"apart": {"Ru(acac)2*": "Ru to 2 Al; O to 1 Al (×4)", "H*": "H to 1 Al", "Ru(acac)*": "Ru to 4 Al and 1 Ru; O to 1 Al (×2)", "Hacac*": "O to 1 Al (×2); C to 1 Al"}, "at_the_top": {"bonds_to_the_slab_Å": {"Ru1–Al(s)": [2.38, 2.44, 2.67, 2.73], "Ru1–Ru(s)": [2.61], "O7–Al(s)": [1.83], "O15–Al(s)": [1.83], "O21–Al(s)": [2.03], "O29–Al(s)": [1.81]}, "own_bonds_Å": {"Ru1–C6": 2.27, "C2–C6": 1.51, "C6–O7": 1.35, "Ru1–C8": 2.21, "C6–C8": 1.43, "Ru1–C10": 2.19, "C8–C10": 1.44, "C10–C11": 1.51, "C10–O15": 1.36, "C16–C20": 1.48, "C20–O21": 1.41, "C20–C22": 1.37, "C22–C24": 1.42, "C24–C25": 1.5, "C24–O29": 1.31}, "bader_charge_e": -3.42, "bader_charges_e": {"Ru1": -1.0, "C2": 0.03, "C6": 0.53, "O7": -1.31, "C8": -0.11, "C10": 0.52, "C11": 0.04, "O15": -1.3, "C16": 0.03, "C20": 0.37, "O21": -1.23, "C22": 0.01, "C24": 0.69, "C25": 0.03, "O29": -1.36}, "work_function_eV": {"clean": 3.39, "with_it": 3.24}, "d_band_centre_of_the_bonded_atoms_when_clean_eV": -1.23, "moment_of_the_cell_μB": 0.26, "largest_move_of_a_slab_atom_Å": 0.28}}, "notes": ["Whatever has over nine atoms other than H is in a wider cell than the rest. Each energy is taken against its own cell's clean slab.", "Another path has a saddle in rev-vdW-DF2, at +0.64 eV from this top."], "run_times": ["a search for a fragment's poses with the learned potential PET-MAD (155 atoms): 2,063 s on 16 vCPUs (AMD EPYC).", "a search for a step's saddles with the learned potential PET-MAD, 2 runs (156 atoms): 4,032 to 5,812 s each on 16 vCPUs (AMD EPYC, Intel Xeon).", "rev-vdW-DF2 search for a saddle and its ends in our DFT code, with the learned potential PET-MAD choosing the steps, 3 runs (156 atoms): 1,579 to 14,625 s each on 16 vCPUs (AMD EPYC).", "rev-vdW-DF2 relaxation of a slab in our DFT code (126 atoms): 84 s on 16 vCPUs (AMD EPYC).", "rev-vdW-DF2 single point on a slab in our DFT code, with a search for lower electronic states, 2 runs (126 atoms): 59 to 556 s each on 16 vCPUs (AMD EPYC).", "r²SCAN+rVV10 single point on a slab in our DFT code, with a search for lower electronic states (126 atoms): 273 s on 16 vCPUs (AMD EPYC).", "optB88-vdW single point on a slab in our DFT code, with a search for lower electronic states (126 atoms): 100 s on 16 vCPUs (AMD EPYC).", "RPBE single point on a slab in our DFT code, with a search for lower electronic states (126 atoms): 68 s on 16 vCPUs (AMD EPYC).", "searches for saddles and their ends with a learned potential, and not DFT (156 atoms): 42 s on one shared H100.", "rev-vdW-DF2 single point on a slab in our DFT code, with a search for lower electronic states (156 atoms): 942 s on 32 vCPUs (Intel Xeon).", "r²SCAN+rVV10 single point on a slab in our DFT code, with a search for lower electronic states (156 atoms): 488 s on 32 vCPUs (Intel Xeon).", "optB88-vdW single point on a slab in our DFT code, with a search for lower electronic states (156 atoms): 181 s on 32 vCPUs (AMD EPYC).", "RPBE single point on a slab in our DFT code, with a search for lower electronic states (156 atoms): 268 s on 32 vCPUs (Intel Xeon).", "rev-vdW-DF2 force constants of an adsorbate by finite differences in our DFT code, 5 runs (156 atoms): 2,230 to 5,806 s each on 16 vCPUs (AMD EPYC, Intel Xeon)."]}